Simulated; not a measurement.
{"formula": "Dy2O3", "space_group": "Ia-3", "property": "point defect", "of": {"defect": "Cl on O's site"}, "method": {"name": "r²SCAN supercell at one k-point, searched from several starting structures in PBEsol, corrected for its size, and set against HSE06's band edges, with the energies of the states that are stable or nearly so from a larger supercell of 160 atoms", "program": "VASP 6.6.1, with our DFT code for the band edges and the permittivity, and pydefect 0.10.1 for the correction", "known_error": "Twenty donors' levels were 0.15 eV from measured ones on average, but the seven deeper than 0.1 eV were 0.4 off and the worst 1.4; formation energies were 0.5 eV off for Schottky and Frenkel pairs, nearly all in halides, and a like calculation of neutral oxygen vacancies was 0.8 eV off; those tests had no larger supercell."}, "notes": ["Aligned by the mean electrostatic potential, HSE06's valence-band top lies 0.71 eV below r²SCAN's, and its conduction-band bottom 0.25 eV above r²SCAN's, whose gap is 4.52 eV with the supercell's settings. The 4f electrons of Dy are held in the core, so any band edge, level or trapping that they would bring is left out. Unless it is said below, a deep level stays put while those edges move, so its depth changes by that edge's shift.", "The remaining notes are on the crystal's structure and ground state.", "Dy is calculated as trivalent, with its 4f electrons held in the core, so their moment and levels are left out. Its PAW file is pslibrary's, regenerated with an added f projector that was set by agreement with VASP.", "The gap in r²SCAN is usually too narrow, but the 4f levels that are left out, above all Pr's and Tb's, can really lie inside a wide gap, and make the real one narrower still."], "caution": "Some of these results are doubtful; see the notes after them.", "structure": {"cell": {"a": 10.598}, "sites": [["Dy", "8a", 0, 0, 0], ["Dy", "24d", 0.2825, 0, 0.25], ["O", "48e", 0.0986, 0.141, 0.6295]], "relaxed_in": "r²SCAN", "starting_structure": "a calculated one from the Materials Project"}, "values": {"host_band_gap_eV": 5.48, "stable_charges": [1, 0], "further_charges_may_be_stable": true, "transition_levels": [{"charges": "+1/0", "above_valence_band_eV": null, "below_conduction_band_eV": null}], "formation_energy_with_fermi_level_at_valence_band_top_eV": {"+1": -2.74, "0": null, "-1": 7.46}, "formation_energy_with_fermi_level_in_mid_gap_eV": 0.01, "growth_for_these_energies": {"favours_the_defect": "most", "chemical_potentials_from_elements_at_0_K_eV": {"Cl": -3.92, "O": -6.52}, "in_equilibrium_with": ["elemental Dy", "solid DyOCl from the Materials Project"]}, "unpaired_electrons": {"+1": 0, "0": 1}}, "ground_state": {"method": "r²SCAN", "program": "our DFT code", "energy_above_hull_meV_per_atom": 0, "magnetic_order_without_4f_moments": "none"}, "notes_on_the_results": {"notes": ["Charges from +1 to −1 were calculated, in a supercell of 80 atoms whose images lie 10.6 Å apart. There, at one mean-value k-point, away from Γ, VASP relaxed 13 defect structures with PBEsol, and then, with r²SCAN, the best at each charge that the defect held. A relaxation stops, often at its first step in the second functional, once it is predicted to gain under 4 meV more in the first or 8 meV in the second, and that gain is counted. One that runs out of steps may have up to 50 meV left. The size correction (after Kumagai and Oba) uses a static permittivity of 12.8.", "With r²SCAN, VASP also relaxed the states that are stable or nearly so in a larger supercell, of 160 atoms whose images lie 15.0 Å apart, and corrected them likewise. That changed their energies by −0.02 eV at +1, +0.02 eV at 0, −0.05 eV at 0 with the electron trapped and +0.07 eV at −1. The results include those changes, while the structures, the relaxation that follows a capture and any other state's energy are the first cell's. Counting from the valence-band top, the first cell alone gave (+1/0) at 4.69 eV; (0/−1) unsettled at 5.41 eV. Not all of that is settled.", "It isn't known whether the defect can turn negative.", "At a charge of +1, it has 4 Dy at 2.51 to 2.76 Å and 2 O at 2.85 to 2.90 Å, where O had 4 Dy at 2.25 to 2.33 Å and 1 O at 2.92 Å, and lies 0.3 Å off the site. At a charge of 0 the defect has the localised electron. It is shared by two Dy, which close from 3.71 to 3.50 Å and hold 31% and 17% of its orbital.", "The following capture's numbers are only for information, and aren't settled, since the energy of one of its two charges isn't. At a charge of 0 the defect can capture a hole from the valence-band top, which frees 4.66 eV. The atoms then move, by 3.7 amu^½ Å in mass-weighted distance, and give 1.25 eV to phonons, so the emission peaks at 3.42 eV. Of that relaxation, 0.30 eV is the correction for the cell's size, mostly for the ions' polarisation beyond it. The motion and its forces are only those within the cell. By the forces that set off that motion, the phonons' mean energy is 48 meV, and so the Huang–Rhys factor is 26. That makes the band 0.57 eV wide at half its height in the cold, and 0.67 eV at 300 K. The two states' parabolas cross 2.3 eV up, which is the classical barrier to capture without light. Any error in HSE06's gap passes into these energies.", "At a charge of 0 the electron is loosely trapped. In our tests such ones came out up to 1.1 eV deeper than in HSE06, so that charge's energy and levels aren't settled.", "These numbers aren't settled, and are only for information. With the Fermi level at the valence-band top, the formation energy came out at 1.93 eV at a charge of 0. A localised carrier's energy is from an orbital of the distorted cell without it, and moves with its band edge from r²SCAN to HSE06. Counted from the valence-band top, the runs put the level (+1/0) at 4.66 eV.", "Cl₂ and O₂ are taken as no richer than at 1000 K and 1 bar, and all else is at 0 K. With the Fermi level less than 2.74 eV above the valence-band top its energy is below zero, so it would form until it had pushed the Fermi level back.", "Only the nearest neighbours are listed, so longer bonds may be left out. HSE06 often makes so wide a gap too narrow, by a few tenths of an eV or, in the widest, by over 2 eV, so levels may lie further from one edge or both than is given, and one just inside the true gap may be missed. The edges' error also passes into the formation energies of charged states, and of those with a shallow or localised carrier.", "The remaining notes are on the crystal's structure and ground state.", "Only estimates put some other structures of this formula higher, so one may still be lower. They rest partly on a stored DFT result in VASP's r²SCAN+rVV10, shifted by a fit to the scale of our DFT code's r²SCAN, and partly on a structure that a learned potential relaxed, and DFT didn't."]}, "run_times": {"this_property": ["Our DFT code, r²SCAN single point (40 atoms, 3×3×3 k-mesh): 10 s on 4 vCPUs (AMD EPYC).", "Our DFT code, HSE06 single point with band energies (40 atoms, 2×2×2 k-mesh, bands at 2 k-points): 2.6 min on 16 vCPUs (AMD EPYC).", "Our DFT code, r²SCAN single point with band energies (40 atoms, 32 k-points, bands at 4 k-points): 18 s on 4 vCPUs (AMD EPYC).", "Our DFT code, r²SCAN DFPT Γ-point phonons, permittivity and Born charges with their ground state (40 atoms, 3×3×3 k-mesh): 9.3 min on 16 vCPUs (AMD EPYC).", "pydefect, finite-size charge corrections, 21 runs: 2 to 6 s each on 4 vCPUs, summing to 55 s.", "Its runs, timed or not, include those on the perfect crystal, and any on an element, but not those behind its hull of competing phases."]}}